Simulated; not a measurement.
{"formula": "Y8PtSe4S3", "space_group": "R-3m", "property": "optical response and colour of a metal", "method": {"name": "r²SCAN", "program": "dft", "known_error": "In our tests on 21 metals, its reflectance near 633 nm missed the measured one by 4 percentage points in the median, but by 19 to 28 in copper, TiN and AuAl₂, and in an earlier test by 38 in VN."}, "notes": ["The spectrum is that of independent particles, without local fields or spin–orbit coupling. The free electrons' damping isn't calculated, but taken as 0.1 eV. The transitions between bands are smeared by 0.1 eV, and their lifetimes, which would smooth peaks and dips, are left out.", "A reflectance is a flat surface's at normal incidence, and the colour is that of its mirror reflection in daylight. They and ε are means over polarisations. The film is free-standing and has that mean ε, and the sunlight is AM1.5G. The sphere is far smaller than the wavelength, and a value for a range is a mean over photon energy.", "The lowest plasmon is taken as the first energy at which ε₁ rises through zero with an ε₂ under 2, or under 5 if that zero is sharp. The strongest peak of energy loss can lie far higher. Over 8 eV ε₁ often grazes zero, so the plasmon can be many eV wide, and another zero could have counted. Its energy hasn't been tested against measurement."], "values": {"unscreened_plasma_energy_of_free_electrons_eV": 2.63, "polarisation_of_plasmon_and_onset": "none, as they are those of the mean ε", "lowest_plasmon_eV": 16.63, "interband_onset_eV": null, "reflectance_percent": {"450 nm": 26, "550 nm": 32, "633 nm": 40, "650 nm": 43}, "permittivity_at_633_nm": {"ε1": -1.5, "ε2": 6.2}, "interband_ε2": {"0.5 eV": 39, "0.75 eV": 39, "1 eV": 27, "1.25 eV": 16, "1.5 eV": 9.8, "2 eV": 6.0, "3 eV": 3.4, "5 eV": 6.5}, "plasmonic_quality_−ε1/ε2_at_633_nm": 0.24, "colour_CIELAB": {"L*": 64, "a*": 2, "b*": 9, "C*": 9}, "sunlight_absorbed_by_an_opaque_piece_percent": 52, "daylight_through_a_10_nm_film_percent": 56, "width_of_hyperbolic_range_eV": 0.0, "absorption_of_a_small_sphere_in_water_um2_per_um3": {"400 to 700 nm": 31, "700 to 1350 nm": 11}, "mean_interband_ε2_from_800_to_2500_nm": 26}, "structure": {"cell": {"a": 8.04, "c": 19.93}, "sites": [["Y", "6c", 0, 0, 0.2567], ["Y", "18h", 0.164, 0.836, 0.0771], ["Pt", "3a", 0, 0, 0], ["Se", "3b", 0, 0, 0.5], ["Se", "9d", 0.5, 0, 0.5], ["S", "9e", 0.5, 0, 0]], "relaxed_in": "r²SCAN", "starting_structure": "a calculated one from the Alexandria database"}, "ground_state": {"method": "r²SCAN", "program": "dft", "energy_above_hull_meV_per_atom": 7, "magnetic_order": "none"}, "notes_on_the_results": {"notes": ["The free electrons' plasma energy is 2.63 eV (2.6 across c and 2.7 along c). The mean ε₁ first rises through zero at 2.12 eV, but with an ε₂ of 5.6 that is too damped to count as a plasmon. The lowest zero that is sharp, or has little loss, is the plasmon at 16.63 eV.", "Up to 8 eV, the mean ε₂ of the transitions between bands has a local peak of 8.6 at 6.0 eV. It is already over 1 at 0.3 eV, the lowest energy that is looked at, so no onset is given. A clear window, in which it stays under 1 just above the plasmon, is looked for only where the plasmon lies under 5 eV.", "At 633 nm, depending on the polarisation, it reflects 42% across c and 36% along c, a contrast of 6 points.", "Between 0.5 and 5 eV, a small sphere of it in water absorbs with its most prominent peak at 2.65 eV, where its cross-section for each volume is 35 μm² per μm³ and ε is 0.23 + 4.6i for the polarisation that absorbs most. The sphere's plasmon needs ε₁ near −3.5 and a small ε₂.", "From 0.48 eV to 0.72 eV, ε₁ is negative for one polarisation and positive for another, and that is the widest of several such stretches. But to count as hyperbolic it has to be larger in size than ε₂ in both, and no such range is 0.05 eV wide. Within that stretch it comes nearest at 0.59 eV, where ε is −8.6 + 45i across c and 7.7 + 42i along c."]}, "run_times": {"this_property": ["r²SCAN single point with independent-particle optics (16 atoms, 6×6×6 k-mesh, 244 bands, k·p interpolation between the k-points): 3.6 min on 4 vCPUs (AMD EPYC)."]}}